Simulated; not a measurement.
{"formula": "CaLaAg2", "space_group": "P4/mmm", "property": "plasma frequency and Fermi velocity", "method": {"name": "r²SCAN", "program": "The DFT code and BoltzTraP2 26.3.1", "known_error": "In our tests on 28 metals, its plasma frequencies missed the measured ones by 13% in the median and were mostly too high, most of all in the magnets Fe and FeSn, at 1.7 and 2.6 times the measured."}, "notes": ["BoltzTraP2 interpolated the bands from 192 irreducible k-points. The sums over the Fermi surface are at 300 K, without spin–orbit coupling. The plasma frequency is Drude's, unscreened. All electrons are taken to have one mean free path λ, which isn't calculated. Correlations that make electrons heavier are left out."], "values": {"plasma_frequency_eV": 4.48, "rms_fermi_velocity_1e5_m_per_s": 5.63, "resistivity_times_mean_free_path_1e-16_ohm_m2": 14.3, "lowest_plasma_frequency_eV": 3.94, "highest_plasma_frequency_eV": 4.72, "resistivity_times_mean_free_path_along_best_axis_1e-16_ohm_m2": 13.1, "resistivity_times_mean_free_path_along_worst_axis_1e-16_ohm_m2": 17.6}, "structure": {"cell": {"a": 3.731, "c": 7.599}, "sites": [["Ca", "1a", 0, 0, 0], ["La", "1b", 0, 0, 0.5], ["Ag", "2h", 0.5, 0.5, 0.246]], "relaxed_in": "r²SCAN", "starting_structure": "a calculated one from the Open Quantum Materials Database"}, "ground_state": {"method": "r²SCAN", "program": "dft", "energy_above_hull_meV_per_atom": 26, "magnetic_order": "none"}, "notes_on_the_results": {"notes": ["The plasma frequency is 4.72 eV in the ab plane and 3.94 along c, with a root mean square of 4.48. On their own k-mesh, these sums have 0.64 states per eV and atom at the Fermi level.", "The resistivity times λ is 13.1 × 10⁻¹⁶ Ω m² in the ab plane and 17.6 along c, with a harmonic mean of 14.3.", "The remaining notes are on the crystal's structure and ground state.", "The crystal lies 26 meV per atom above another structure of this formula, one from the Materials Project in space group Fm-3m."]}, "run_times": {"this_property": ["r²SCAN single point with band energies, 3 runs (4 atoms, 432 k-points): from 10 s (bands at 75 k-points) to 39 s (bands at 320 k-points) on 4 vCPUs (Intel Xeon), summing to 81 s.", "BoltzTraP2, band interpolation and Boltzmann transport, 2 runs (4 atoms, 4 bands): 5 s (75 irreducible k-points) and 5 s (192 irreducible k-points) on 4 vCPUs (AMD EPYC).", "Together these used 6.1 vCPU-minutes."]}}